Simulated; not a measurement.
{"property": "adsorption energy", "adsorbate": "SO2", "adsorbate_name": "sulfur dioxide", "adsorbate_formula": "O2S", "surface": "bare CoSi₂(111), ending in a Si–Co–Si trilayer", "series": ["Adsorption of SO2 on bare silicides and aluminides, changing the compound"], "definition": "The energy of the slab with one adsorbate, less those of the relaxed clean slab and the free adsorbate, so that a negative one means binding. It has no zero-point, thermal or spin–orbit term.", "method": "Plane-wave PAW DFT, with a dipole correction and Gaussian smearing of 0.2 eV, extrapolated to none. r²SCAN+rVV10 relaxed the slabs at a cutoff of 570 eV with a shifted 3×3 mesh. rev-vdW-DF2 and vdW-DF2 each relaxed the lowest structure and its references again, with no search of its own (so a looser form may be lower in it) and with the slab scaled to its own lattice, at 510 eV (570 for vdW-DF2). The free adsorbate is in a box, at Γ with 0.01 eV of smearing. The DFT code's cutoffs are the middle of a smooth edge, and its single points have its search for lower electronic states. The slab's runs have no spin.", "slab": "The slab was cut from the bulk crystal, with 3 Si–Co–Si trilayers. The lowest is held at the bulk's places. Its cell has 54 Si and 27 Co, and one adsorbate on one side, which is 0.91 per nm².", "search": "The learned potential PET-MAD with D3 and another learned potential proposed poses from 208 starts and 24 further moves. DFT took a few steps in 7 trials, and went on to relax 2. The search was for the whole molecule, and didn't look for its reactions, whose products may lie much lower. Starts were put in contact, so a barrier may lie between the gas and a structure here.", "known_errors": "This sort of face wasn't checked against measurements. On others r²SCAN+rVV10 mostly bound small adsorbates too strongly, with mean errors of 23% for atoms, radicals and CO on bare metals, 31% for other molecules there and 41% on bare conducting compounds. Against the RPA on its own structures, on Cu, Ru, Mo and TiN, r²SCAN+rVV10 bound molecules more strongly by 0.42 eV on average (44%, in 38 cases), and atoms and radicals by 0.45 eV (12%, in 17). rev-vdW-DF2 did so by 21% and 13%. In 70 random cases, two searches that were at least as thorough as this one differed by over 0.05 eV in five (by up to 1.2 eV, or about 50%), and in a sixth only one of them found a minimum with the molecule whole. So a lower structure is missed in a few per cent or more. In 25 cases, 1.3 to 2 times the area moved the energy by 0.02 eV on average (1%), and 0.19 at most. On ten metallic faces two more held layers moved CO's and O's energies by 0.06 eV on average (2%), and by 0.13 at most.", "adsorption_energy_eV": {"r²SCAN+rVV10": -2.58, "rev-vdW-DF2": -2.22, "vdW-DF2": -1.47}, "agreement": "The 3 functionals agree on the sign. They span 1.11 eV, or 43% of r²SCAN+rVV10's value.", "log10_of_the_desorption_rate_per_s": {"about": "Only an estimate, which takes the binding energy for the barrier. Its prefactor of 1e16 per second is assumed, and could be off by two or three powers of ten. Each 0.1 eV of error in the energy is about another, and r²SCAN+rVV10 mostly binds too strongly, so the true rate is probably higher, and may lie outside the range. A reaction may come first.", "150 °C": {"r²SCAN+rVV10": -15, "range_over_the_functionals": [-15, -2]}, "300 °C": {"r²SCAN+rVV10": -7, "range_over_the_functionals": [-7, 3]}}, "in_r²SCAN+rVV10": {"geometry": {"about": "A bond here is a distance within 0.4 Å of the sum of two covalent radii, or 0.3 Å with H.", "binding": "Its S is bonded to 1 Co of the surface; 2 of its O are each bonded to 1 Si of the surface.", "bonds_to_the_surface": {"adsorbate S (which had bonds to 2 O) to surface Co": {"ang": [2.15], "bond_index_ICOBI": [0.44]}, "adsorbate O (which had bonds to 1 S) to surface Si": {"ang": [1.75, 1.75], "bond_index_ICOBI": [0.6, 0.6]}}, "height_of_its_lowest_S_over_the_outermost_Si_ang": 1.58, "its_most_changed_bonds_free_and_adsorbed_ang": {"S–O": [[1.437, 1.634], [1.437, 1.633]]}, "angles_free_and_adsorbed_deg": {"at its bonded S": [[119.1], [109.1]]}, "largest_move_in_the_slab_but_for_H_ang": {"Si": 0.14}, "shortest_distance_to_its_periodic_images_ang": 8.6}, "parts_of_the_energy_eV": {"straining_the_slab": 0.2, "straining_the_adsorbate": 1.7, "joining_the_two_in_those_shapes": -4.48}, "rVV10's_term_within_the_whole_eV": -0.28, "bader_charges_e": {"net_on_the_adsorbate's_atoms": -1.48, "at_its_closest_bonds_before_and_after": {"adsorbate S (which had bonds to 2 O)": [2.46, 1.23], "surface Co": [-1.02, -0.88], "adsorbate O (which had bonds to 1 S)": [-1.23, -1.35], "surface Si": [0.41, 1.12]}}, "dipole_of_the_free_adsorbate_debye": 1.56, "work_function_clean_and_covered_eV": [5.33, 5.31], "d_band_centre_of_the_clean_site_from_the_fermi_level_eV": {"Co": -1.28}, "vibrations": {"about": "Harmonic and unscaled. The slab is fixed but for atoms bonded to the adsorbate (unless 6.5 or more times as heavy as their partner), so some modes are partly the slab's. The zero-point change is with all of it fixed. The adsorbed list has only modes with over 12% of their kinetic energy on the adsorbate. Modes against the surface are rough, and those under 100 cm⁻¹ aren't listed.", "free_per_cm": [1369, 1166, 519], "adsorbed_per_cm": [744, 713, 646, 573, 405, 348, 331, 319, 318, 285, 189, 164, 158, 135, 113], "change_of_zero_point_energy_on_adsorption_eV": 0.03}, "other_relaxed_structures": [{"binding": "2 of its O are each bonded to 1 Si of the surface; its S is bonded to 1 Si of the surface.", "closest_bonds": ["adsorbate O (which had bonds to 1 S) to surface Si, 1.76 Å", "adsorbate O (which had bonds to 1 S) to surface Si, 1.76 Å"], "energy_from_the_same_zero_eV": -2.36}], "structure": {"about": "In Å, from the slab's nearest atom, with z along the outward normal.", "cell_ang": [[11.259, 0.0, 0.0], [-5.629, 9.75, 0.0], [0.0, 0.0, 25.0]], "adsorbate": ["O -0.29 0.50 1.65", "S -1.77 1.18 1.55", "O -1.62 2.80 1.65"], "nearest_atoms_of_the_slab": ["Si 0.00 0.00 0.00", "Si -1.90 3.30 -0.01", "Co -2.00 1.04 -0.59", "Si -3.93 -0.07 -0.05", "Co -0.05 4.33 -0.80", "Co 1.83 1.08 -0.79", "Si -0.11 2.13 -1.41", "Co -3.79 4.33 -0.69", "Co -0.05 -2.15 -0.68", "Si -3.82 2.16 -1.44", "Si -1.94 -1.10 -1.44"]}}, "as_the_other_functionals_relaxed_it": {"rev-vdW-DF2": {"lattice_longer_by_percent": 0.8, "bond_from_its_S_to_Co_ang": 2.18}, "vdW-DF2": {"lattice_longer_by_percent": 3.1, "bond_from_its_S_to_Co_ang": 2.29}}, "orbital_levels_from_the_vacuum_eV": {"about": "An empty level within 1.2 eV of the vacuum is left out.", "r²SCAN+rVV10": {"free_adsorbate": {"highest_filled": -8.32, "lowest_empty": -4.34}}}, "runs_below": "They are those on the slab with its adsorbate, and any that ran out of memory. The references' had like inputs, and are left out with their warnings. The first steps were stopped after six on purpose, which the DFT code can call a failure.", "run_times": ["relaxations with a learned potential, and not DFT (84 atoms): 22 s on one shared H100.", "search for poses with the learned potential PET-MAD-S 1.6.0 and D3 (84 atoms): 691 s on 16 vCPUs (AMD EPYC).", "r²SCAN+rVV10 first steps from several poses in the DFT code, 2 runs (84 atoms): 747 to 897 s each on 8 vCPUs (AMD EPYC).", "r²SCAN+rVV10 forces at displaced structures, for vibrations, in the DFT code (84 atoms): 3,401 s on 8 vCPUs (AMD EPYC).", "r²SCAN+rVV10 single point, 2 runs (84 atoms): 434 to 570 s each on 8 vCPUs (AMD EPYC, Intel Xeon).", "rev-vdW-DF2 relaxation (84 atoms): 158 s on 8 vCPUs (Intel Xeon).", "rev-vdW-DF2 single point (84 atoms): 144 s on 8 vCPUs (Intel Xeon).", "vdW-DF2 relaxation (84 atoms): 148 s on 8 vCPUs (AMD EPYC).", "vdW-DF2 single point (84 atoms): 110 s on 8 vCPUs (Intel Xeon)."]}